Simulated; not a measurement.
{"formula": "WNi4Ir", "space_group": "F-43m", "property": "plasma frequency and Fermi velocity", "method": {"name": "r²SCAN", "program": "The DFT code and BoltzTraP2 26.3.1", "known_error": "In our tests on 28 metals, its plasma frequencies missed the measured ones by 13% in the median and were mostly too high, most of all in the magnets Fe and FeSn, at 1.7 and 2.6 times the measured."}, "notes": ["BoltzTraP2 interpolated the bands from 256 irreducible k-points. The sums over the Fermi surface are at 300 K, without spin–orbit coupling. The plasma frequency is Drude's, unscreened. All electrons are taken to have one mean free path λ, which isn't calculated. Correlations that make electrons heavier are left out.", "These are the figures of the magnetic order that is given, and can change much with that order."], "caution": "The crystal's structure or ground state is in some doubt; see the notes after the results.", "values": {"plasma_frequency_eV": 3.38, "rms_fermi_velocity_1e5_m_per_s": 2.4, "resistivity_times_mean_free_path_1e-16_ohm_m2": 11.5, "spin_polarisation_of_current_percent": 8}, "structure": {"cell": {"a": 6.542}, "sites": [["W", "4a", 0, 0, 0], ["Ni", "16e", 0.6247, 0.6247, 0.6247], ["Ir", "4c", 0.25, 0.25, 0.25]], "relaxed_in": "r²SCAN", "starting_structure": "a calculated one from the Alexandria database"}, "ground_state": {"method": "r²SCAN", "program": "dft", "energy_above_hull_meV_per_atom": 62, "magnetic_order": "ferromagnetic"}, "notes_on_the_results": {"notes": ["The mean plasma frequency is 2.48 eV for the majority spin and 2.29 eV for the minority spin, which add in squares. In these sums the two spins have 0.47 and 0.42 states per eV and atom, with root-mean-square velocities of 2.42 and 2.37 × 10⁵ m/s. With one relaxation time, the current's spin polarisation is 8%, in favour of the majority spin.", "The remaining notes are on the crystal's structure and ground state.", "DFT often gives a metal weak moments that the real one lacks, so this one's may not be real."]}, "run_times": {"this_property": ["r²SCAN single point with band energies, 2 runs (6 atoms, 12×12×12 k-mesh, spin-polarised): 23 s (bands at 45 k-points) and 28 s (bands at 104 k-points) on 4 vCPUs (AMD EPYC).", "r²SCAN single point with band energies, 3 runs (6 atoms, 12×12×12 k-mesh, spin-polarised): from 18 s to 22 s (both of those: bands at 320 k-points) on 16 vCPUs (AMD EPYC), summing to 58 s.", "BoltzTraP2, band interpolation and Boltzmann transport, 3 runs (6 atoms, 10 bands): from 7 s (45 irreducible k-points) to 8 s (104 irreducible k-points) on 4 vCPUs (AMD EPYC), summing to 22 s.", "Together these used 20 vCPU-minutes."]}}